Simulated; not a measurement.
{"formula": "SrMg2CrN4", "space_group": "Pmn2_1", "property": "spontaneous polarisation and its reversal", "method": {"name": "r²SCAN, with a search for a non-polar structure from which the Berry phase could be followed, at 0 K", "program": "The DFT code, with our own scripts for that search", "known_error": "In our tests on eight crystals a second program repeated the reference's energy within about 4 meV per atom, but those references all had sound paths to their crystals, and lay less than 200 meV per atom above them."}, "notes": ["The reference was relaxed with its symmetry held, and is given with its own axes, origin and order of sites.", "Of six far references that were found, DFT was given only the two that a learned potential, PET-OMat, chose after relaxing each itself. No value here is the potential's.", "References were sought only in the crystal's primitive cell. An antipolar order that needs a larger cell wasn't tried, and could lie far lower, even below the crystal.", "The remaining notes are on the crystal's structure and ground state.", "The gap in r²SCAN is typically 20 to 30% too narrow, by our tests."], "caution": "Some of these results are doubtful; see the notes after them.", "values": {"spontaneous_polarisation_μC_per_cm2": null, "switching_barrier_upper_bound_meV_per_atom": null, "polar_well_depth_upper_bound_meV_per_atom": null, "ideal_switching_field_upper_bound_MV_per_cm": null, "reference_energy_above_the_crystal_meV_per_atom": 257, "reference_structure": {"space_group": "Pmmn", "origin_choice": 2, "cell": {"a": 4.574, "b": 8.178, "c": 5.352}, "sites": [["Sr", "2a", 0.25, 0.25, 0.2321], ["Mg", "4e", 0.25, 0.0093, 0.7817], ["Cr", "2b", 0.25, 0.75, 0.3098], ["N", "2a", 0.25, 0.25, 0.7123], ["N", "2b", 0.25, 0.75, 0.6289], ["N", "4e", 0.25, 0.5583, 0.1691]]}}, "structure": {"cell": {"a": 7.235, "b": 5.597, "c": 5.391}, "sites": [["Sr", "2a", 0, 0.1592, 0], ["Mg", "4b", 0.2433, 0.333, 0.4862], ["Cr", "2a", 0, 0.8011, 0.4772], ["N", "2a", 0, 0.1175, 0.512], ["N", "2a", 0, 0.739, 0.1604], ["N", "4b", 0.1924, 0.6755, 0.6116]], "relaxed_in": "r²SCAN", "starting_structure": "a calculated one from the Alexandria database"}, "ground_state": {"method": "r²SCAN", "program": "dft", "energy_above_hull_meV_per_atom": 43, "magnetic_order": "none"}, "notes_on_the_results": {"notes": ["No polarisation or barrier is given. The reference is a non-polar structure halfway to the reversed crystal, but it has no gap, or one under 0.15 eV, in r²SCAN (whose gaps are usually too narrow). Each atom is taken straight to a nearby place of its kind in the reversed copy, so routes on which a group turns far, and most on which layers slide, aren't tried.", "With no path to it, a reference this high says little of how firmly the crystal is polar, and no depth is given for the polar well.", "The search went on to far references, which take a large shear, or a shift of over 1.2 Å for some atom or 0.56 Å as a root mean square. Their paths' values are printed only for comparison, since a real crystal may well not switch by so long a route.", "A far one, in space group C222_1, lies 336 meV per atom above the crystal. Its unrelaxed path's barrier is 539 meV per atom, and it carries 29.1 μC/cm².", "A far one, in space group C222_1, lies 276 meV per atom above the crystal. Its unrelaxed path's barrier is 583 meV per atom, and it carries 29.1 μC/cm²."]}, "run_times": {"this_property": ["r²SCAN relaxation, 5 runs (16 atoms): from 15 s (45 k-points, 2 steps) to 50 s (48 k-points, 13 steps) on 4 vCPUs (AMD EPYC), summing to 2.5 min.", "r²SCAN relaxation (16 atoms, 180 k-points, 3 steps): 11 s on 16 vCPUs (AMD EPYC).", "r²SCAN single point (16 atoms, 450 k-points): 11 s on 16 vCPUs (AMD EPYC).", "r²SCAN single point, 2 runs (16 atoms): 23 s (128 k-points) and 24 s (160 k-points) on 4 vCPUs (AMD EPYC).", "The learned potential PET-OMat, screening of polarisation-switching paths (16 atoms, 6 paths): 29 s on 4 vCPUs (AMD EPYC).", "r²SCAN single point with band energies, 2 runs (16 atoms, bands at 56 k-points): 11 s (45 k-points) and 11 s (36 k-points) on 16 vCPUs (AMD EPYC).", "r²SCAN single point with band energies, 2 runs (16 atoms): 13 s (45 k-points, bands at 4 k-points) and 13 s (36 k-points, bands at 8 k-points) on 4 vCPUs (AMD EPYC).", "r²SCAN single point with Berry-phase polarisation, 19 runs (16 atoms): from 14 s (252 k-points) to 19 s (6×6×6 k-mesh) on 16 vCPUs (AMD EPYC), summing to 5.2 min.", "r²SCAN single point with Berry-phase polarisation, 3 runs (16 atoms): from 33 s (6×6×6 k-mesh) to 38 s (252 k-points) on 4 vCPUs (AMD EPYC), summing to 1.7 min.", "Together these used 2.0 vCPU-hours."]}}